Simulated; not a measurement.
{"formula": "Ca3Zn3Te2O12", "space_group": "Ia-3d", "property": "point defect", "of": {"defect": "Al on Zn's site"}, "method": {"name": "HSE06 supercell at one k-point, with the atoms held where r²SCAN left them after a search in PBEsol, and corrected for its size", "program": "VASP 6.6.1, with our DFT code for the band gap and the permittivities, and pydefect 0.10.1 for the correction"}, "notes": ["Charges from +1 to −1 were calculated, in a supercell of 80 atoms whose images lie 10.9 Å apart. There, at one mean-value k-point, away from Γ, VASP relaxed seven defect structures with PBEsol, and then, with r²SCAN, the best at each charge that the defect held. A relaxation stops, often at its first step in the second functional, once it is predicted to gain under 4 meV more in the first or 8 meV in the second, and that gain is counted. One that runs out of steps may have up to 50 meV left. The size correction (after Kumagai and Oba) uses a static permittivity of 10.1.", "Only the nearest neighbours are listed, so longer bonds may be left out.", "The remaining notes are on the crystal's structure and ground state.", "The gap in r²SCAN is typically 20 to 30% too narrow, by our tests."], "caution": "Some of these results are doubtful; see the notes after them.", "values": {"host_band_gap_eV": 4.23, "stable_charges": [1, 0], "further_charges_may_be_stable": true, "transition_levels": [{"charges": "+1/0", "above_valence_band_eV": null, "below_conduction_band_eV": null}]}, "structure": {"cell": {"a": 12.575}, "sites": [["Ca", "24c", 0.125, 0, 0.25], ["Zn", "24d", 0.375, 0, 0.25], ["Te", "16a", 0, 0, 0], ["O", "96h", 0.0268, 0.0499, 0.6429]], "relaxed_in": "r²SCAN", "starting_structure": "a measured one from the Crystallography Open Database"}, "ground_state": {"method": "r²SCAN", "program": "our DFT code", "energy_above_hull_meV_per_atom": 0, "magnetic_order": "none"}, "notes_on_the_results": {"notes": ["VASP then ran HSE06 on two of the defect's structures and on the perfect cell, with the atoms held. Those are the states that were stable in r²SCAN or might become so, and the hybrid hasn't tested any other charge. The valence-band top is the perfect cell's highest level, moved by r²SCAN's step from its k-point to the true top, and the gap of 4.2 eV is HSE06's by our DFT code. These values leave out spin–orbit coupling, which hardly changes the ground state's gap.", "As the Fermi level rises through the gap, the defect's charge goes from +1 to 0. (+1/0) isn't settled: at a charge of 0, the study in r²SCAN, with self-interaction taken out, traps its electron, and the hybrid binds it less than that study does, and by under 0.6 eV if at all, on a structure from that study. It isn't known whether the defect can turn negative.", "Counting from the valence-band top, the study from r²SCAN's energies, in the same gap, has (+1/0) at 3.68 eV. That study's energy at a charge of 0 isn't plain r²SCAN's, whose self-interaction tends to spread a carrier. The trapped electron's energy is taken from its orbital, as calculated in the same structure without that carrier. Not all of that study's levels are settled.", "At a charge of +1, it has 4 O at 1.77 Å, where Zn had 4 O at 1.93 Å.", "With self-interaction taken out, the study in r²SCAN traps an electron 0.55 eV from the conduction-band bottom, at a charge of 0. Methods can differ by half an eV or more on such a carrier, even on one structure.", "At a charge of −1 the extra electrons spread widely from each of the search's usual starting structures that settled in PBEsol, whose conduction band lies too low. So two distorted starting structures were relaxed again at a k-point where that band lies 0.77 eV higher. None gave a settled structure with those electrons localised in the gap. A DX centre isn't ruled out.", "These further numbers aren't settled. A state at a charge of 0 isn't counted, since a carrier is bound less than in r²SCAN with its self-interaction taken out. If it is counted, then by HSE06's own states, at +1 and 0, (+1/0) lies 0.01 eV inside the conduction band.", "No starting structure put a second electron into the first one's distortion, so a state with two may lie lower than any here, which would deepen its level or add one.", "HSE06 often makes so wide a gap too narrow, by a few tenths of an eV or, in the widest, by over 2 eV, so levels may lie further from one edge or both than is given, and one just inside the true gap may be missed."], "on_the_method": {"known_error": "Twenty donors' levels were 0.13 eV from measured ones on average, but the eight deeper than 0.1 eV were 0.3 off and the worst 1.2."}}, "run_times": {"this_property": ["Our DFT code, r²SCAN single point (80 atoms, 3×3×3 k-mesh): 11 s on 16 vCPUs (AMD EPYC).", "Our DFT code, HSE06 single point (80 atoms, 2×2×2 k-mesh): 2.8 min on 32 vCPUs (AMD EPYC).", "Our DFT code, r²SCAN single point with band energies (80 atoms, 3×3×3 k-mesh, bands at 4 k-points): 17 s on 16 vCPUs (AMD EPYC).", "Our DFT code, r²SCAN DFPT Γ-point phonons, permittivity and Born charges with their ground state (80 atoms, 3×3×3 k-mesh, further k-points of its own for the field's response): 24 min on 16 vCPUs (Intel Xeon).", "pydefect, finite-size charge corrections, 10 runs: 2 to 3 s each on 4 vCPUs, summing to 23 s.", "Its runs, timed or not, include those on the perfect crystal, and the semilocal search for the defect's structures."]}}